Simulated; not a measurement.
{"formula": "Co2NiGa3", "space_group": "P4/mmm", "property": "relaxed structure and formation energy", "method": {"name": "r²SCAN", "program": "dft", "known_error": "On magnetic metals in our tests, it missed measured formation enthalpies by 0.08 eV per atom and volumes by 2% on average. Its competing phases and elements may have used any of our builds. Put on one zero, their energies agreed within 0.13 meV per atom in nine of ten, but about one magnetic run in fifty ended in another state."}, "notes": ["A learned potential took the relaxation's first steps, and DFT finished it. No distortion of lower symmetry was looked for, except any that an order of spins or orbitals brings, so the crystal may be unstable against one.", "The hull is built from a list of measured and predicted phases of these elements, in the same method. Most of those were relaxed by a learned potential and then loosely by DFT, which in a few left the potential's cell as it was.", "In our tests the cohesive energies of 22 transition metals missed by 0.4 eV per atom on average, and a compound carries its elements' errors in proportion.", "The states at the Fermi level are averaged over about 0.1 eV.", "A label such as Ga1 counts that element's sites, in the structure's order.", "The formation energy is relative to ferromagnetic fcc Co (lower in r²SCAN than its usual form), ferromagnetic fcc Ni and α-Ga.", "Our list of phases has no other structure of this formula, so none was compared.", "r²SCAN puts the magnetic metals Cr, Fe and Co too low in energy beside many of their compounds, so one that has been made can seem unstable, most of all where that element is among its competing phases. In our tests, the formation energies of CoSb, Co₂P, Zr₂Co, HfCo₂, FeGe, FeSi and Cr₃Si lay about 0.1 to 0.2 eV per atom above measured ones, but those of Pt's alloys with Cr or Fe (CrPt₃, FePt, FePt₃ and Fe₃Pt) lay about as far below.", "r²SCAN can give a metal moments that are too large, or that the real one lacks, and can choose the wrong order."], "caution": "Some of these results are doubtful; see the notes after them.", "structure": {"cell": {"a": 2.877, "c": 8.557}, "sites": [["Co", "2g", 0, 0, 0.3317], ["Ni", "1a", 0, 0, 0], ["Ga", "1d", 0.5, 0.5, 0.5], ["Ga", "2h", 0.5, 0.5, 0.1683]], "relaxed_in": "r²SCAN", "before_relaxation": {"source": "a calculated one from the Alexandria database", "space_group": "P4/mmm", "cell": {"a": 2.821, "c": 9.157}, "sites": [["Co", "2g", 0, 0, 0.3361], ["Ni", "1a", 0, 0, 0], ["Ga", "1d", 0.5, 0.5, 0.5], ["Ga", "2h", 0.5, 0.5, 0.1708]]}}, "values": {"formation_energy_eV_per_atom": -0.246, "energy_above_hull_meV_per_atom": 26, "cohesive_energy_eV_per_atom": 4.02, "band_gap_eV": 0.0, "states_at_fermi_level_per_eV_per_atom": 0.34, "unenhanced_sommerfeld_coefficient_mJ_per_K2_per_mol_of_atoms": 0.81, "density_g_per_cm3": 9.05, "volume_Å3_per_atom": 11.8, "magnetic_order": "antiferromagnetic", "kind_of_order_is_decided_in_this_method": true, "net_moment_μB_per_formula_unit": 0.0, "dimensions_of_bonding": 3, "is_polar": false, "nearest_neighbours_Å": {"Co–Ga": 2.47, "Ni–Ga": 2.49}, "neighbours": {"Co": "8 Ga (4 at 2.47 and 4 at 2.49 Å), 1 Ni at 2.84 Å and 5 Co at 2.88 Å", "Ni": "8 Ga at 2.49 Å, 2 Co at 2.84 Å and 4 Ni at 2.88 Å", "Ga1": "8 Co at 2.49 Å and 6 Ga (2 at 2.84 and 4 at 2.88 Å)", "Ga2": "4 Co at 2.47 Å, 4 Ni at 2.49 Å and 6 Ga (1 at 2.84 and 5 at 2.88 Å)"}, "lowest_mixture_of_other_formulas": [{"formula": "CoGa", "space_group": "Pm-3m", "share_of_atoms": 0.5, "formation_energy_eV_per_atom": -0.189, "structure_is_from": "the Materials Project"}, {"formula": "Ni2Ga3", "space_group": "P-3m1", "share_of_atoms": 0.417, "formation_energy_eV_per_atom": -0.426, "structure_is_from": "the Materials Project"}, {"formula": "Co", "share_of_atoms": 0.083}], "energy_above_that_mixture_meV_per_atom": 26}, "notes_on_the_results": {"notes": ["In its magnetic order, a distortion strains the crystal by up to 1.9%, which is averaged out in the structure that is given."]}, "run_times": {"relaxation_and_ground_state": ["The learned potential PET-OMat, first guess at the structure, which DFT may not use (6 atoms): 9 s on 4 vCPUs (AMD EPYC).", "r²SCAN single point, 19 runs: from 10 s (6 atoms, 432 k-points, light settings) to 47 s (12 atoms, 216 k-points, spin-polarised, light settings) on 4 vCPUs (Intel Xeon), summing to 7.0 min.", "r²SCAN single point, 3 runs (spin-polarised): from 15 s (24 atoms, 108 k-points, light settings) to 29 s (24 atoms, 128 k-points, light settings) on 16 vCPUs, summing to 59 s.", "r²SCAN relaxation, 3 runs (6 atoms, spin-polarised): from 29 s (486 k-points, 4 steps) to 45 s (512 k-points, 6 steps) on 4 vCPUs (Intel Xeon), summing to 1.8 min.", "r²SCAN relaxation, 2 runs (12 atoms, spin-polarised): 11 s (270 k-points, 5 steps) and 22 s (576 k-points, 4 steps) on 16 vCPUs (AMD EPYC).", "r²SCAN single point with band energies (12 atoms, 576 k-points, bands at 294 k-points, spin-polarised): 17 s on 16 vCPUs (AMD EPYC).", "Together these used 65 vCPU-minutes."]}}